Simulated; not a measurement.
{"formula": "BaLaCuS3", "space_group": "Pnma", "property": "dielectric response", "method": {"name": "r²SCAN perturbation theory, at 0 K", "program": "dft", "known_error": "In our tests against measurements, in r²SCAN, electronic permittivities over 5, in transition metals' compounds, were typically 16% too high (12 crystals), and static ones under 20 in those compounds were 13% off (10, mostly measured at room temperature)."}, "notes": ["In our tests on crystals that have gaps under 1.5 eV and no Pb or Bi, the electronic permittivity was up to 40% off.", "Our six compounds of Cu had electronic permittivities 15 to 38% too high.", "The indices and the reflectance, at normal incidence, hold well below the gap and above the vibrations, and the polarisability is by Clausius and Mossotti's relation. A single permittivity is a mean over directions, and the single index and the reflectance follow from the mean electronic permittivity. The principal indices are listed lowest first, and the birefringence is their spread.", "Tensors have x along a and y in the plane of a and b, and a Born tensor is that of the atom at its site's listed position, with a row for each direction of the field. An element's sites are numbered in the structure's order.", "The listed frequencies are harmonic, at Γ and transverse, with each degenerate set given once. Stability away from Γ wasn't calculated.", "The remaining notes are on the crystal's structure and ground state.", "r²SCAN puts Cu's and Ag's filled d levels too high, so such a compound's gap is typically 0.6 to 1.1 eV too narrow, and can close."], "caution": "Some of these results are doubtful; see the notes after them.", "values": {"static_permittivity": 16.1, "electronic_permittivity": 6.64, "ionic_permittivity": 9.47, "refractive_index": 2.58, "principal_refractive_indices": [2.543, 2.589, 2.598], "birefringence": 0.056, "reflectance_below_the_gap": 0.194, "electronic_polarisability_Å3_per_formula_unit": 22.2, "static_permittivity_tensor": [[17.3, 0, 0], [0, 14.9, 0], [0, 0, 16.2]], "electronic_permittivity_tensor": [[6.75, 0, 0], [0, 6.7, 0], [0, 0, 6.47]], "born_charges_e": [{"site": "Ba", "mean": 2.8, "tensor": [[2.4, 0, -0.25], [0, 2.74, 0], [-0.13, 0, 3.28]]}, {"site": "La", "mean": 4.2, "tensor": [[4.66, 0, 0.37], [0, 4.09, 0], [0.38, 0, 3.86]]}, {"site": "Cu", "mean": 0.49, "tensor": [[0.49, 0, 0.01], [0, 0.8, 0], [-0.07, 0, 0.16]]}, {"site": "S1", "mean": -2.6, "tensor": [[-2.41, 0, -0.08], [0, -2.65, 0], [-0.04, 0, -2.75]]}, {"site": "S2", "mean": -2.38, "tensor": [[-2.87, 0, -0.34], [0, -2.24, 0], [-0.4, 0, -2.04]]}, {"site": "S3", "mean": -2.51, "tensor": [[-2.27, 0, 0.17], [0, -2.75, 0], [0.26, 0, -2.51]]}], "infrared_active_frequencies_cm-1": [68, 69, 76, 90, 93, 96, 102, 103, 108, 120, 122, 127, 177, 181, 183, 187, 192, 195, 200, 224, 232, 243, 251, 272, 280, 288, 291], "permittivity_that_each_adds": [0.09, 0.01, 0.03, 0.36, 0.23, 0.08, 0.73, 0.0, 0.08, 0.0, 0.02, 0.72, 1.79, 1.16, 2.31, 0.93, 0.33, 0.25, 0.11, 0.0, 0.08, 0.06, 0.06, 0.0, 0.0, 0.02, 0.0], "other_optical_frequencies_cm-1": [60, 61, 63, 63, 70, 70, 73, 74, 75, 80, 83, 83, 91, 93, 95, 95, 103, 112, 117, 131, 139, 176, 184, 189, 190, 190, 190, 203, 203, 204, 206, 211, 237, 250, 251, 252, 254, 258, 268, 271, 283, 283], "highest_polar_longitudinal_frequency_cm-1": 294}, "structure": {"cell": {"a": 11.365, "b": 4.244, "c": 11.833}, "sites": [["Ba", "4c", 0.183, 0.25, 0.0086], ["La", "4c", 0.011, 0.25, 0.6814], ["Cu", "4c", 0.2533, 0.25, 0.2918], ["S", "4c", 0.1124, 0.25, 0.4402], ["S", "4c", 0.2747, 0.25, 0.7055], ["S", "4c", 0.4483, 0.25, 0.3497]], "relaxed_in": "r²SCAN", "starting_structure": "a calculated one from the Materials Project"}, "ground_state": {"method": "r²SCAN", "program": "dft", "energy_above_hull_meV_per_atom": 0, "magnetic_order": "none"}, "notes_on_the_results": {"notes": ["The k-mesh may be coarse for the vibrations. It wasn't refined further, since a small error in their forces would change the static permittivity by under 4%.", "The least direct gap is only 1.28 eV in r²SCAN, whose gaps are usually too narrow, so the electronic permittivity and the figures that grow with it may be too large. In our tests r²SCAN's ε∞ was 7% above measurement in GaAs, but 29% in Cu₂O, whose band edge has d states.", "Of the 9.47 that the ions add to the mean permittivity, 2.31 comes from the vibration at 183 cm⁻¹ (kinetic energy 81% S and 13% La), 1.79 from that at 177 cm⁻¹ (76% S, 12% La and 11% Cu) and 1.16 from that at 181 cm⁻¹ (79% S and 11% La). The lowest vibration that adds 0.1 or more is at 90 cm⁻¹ (56% Cu and 27% Ba), and adds 0.36. The polar vibrations' mean frequency, weighted by what each adds and taken over inverse squares, is 150 cm⁻¹.", "The lowest optical vibration's kinetic energy is 49% Ba, 39% Cu and 10% S, and the highest one's 91% S.", "The structure's symmetry forbids piezoelectricity."]}, "run_times": {"this_property": ["r²SCAN DFPT Γ-point phonons, permittivity and Born charges with their ground state (24 atoms, 40 k-points, further k-points of its own for the field's response): 3.1 min on 16 vCPUs (AMD EPYC)."]}}